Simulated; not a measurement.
{"formula": "Sc2MgGaN", "space_group": "P4/mmm", "property": "Bader charges", "method": {"name": "r²SCAN, with Bader's analysis of the density", "program": "our DFT code", "known_error": "In our tests on over 100 crystals, our DFT code's and VASP's mean charges of an element differed by 0.01 e in the median, and by about 0.3 e at most, in perchlorates, where our DFT code's match a calculation with all the electrons."}, "notes": ["A Bader charge is not an oxidation state: in a salt it's usually smaller, and in an alloy it also counts how the atoms share the space.", "Our own script averages the atoms' charges, and gives any maximum of the density on a bond between two like atoms of a non-metal or metalloid to those atoms.", "Electrons between the atoms, as in an electride, count as an atom's unless the density has a maximum there."], "values": {"mean_charges_e": {"Sc": 1.55, "Mg": 1.61, "Ga": -2.51, "N": -2.19}, "mean_basin_volumes_Å3": {"Sc": 11.5, "Mg": 5.8, "Ga": 36.2, "N": 15.8}}, "structure": {"cell": {"a": 4.384, "c": 4.198}, "sites": [["Sc", "2e", 0, 0.5, 0.5], ["Mg", "1a", 0, 0, 0], ["Ga", "1c", 0.5, 0.5, 0], ["N", "1b", 0, 0, 0.5]], "relaxed_in": "r²SCAN", "starting_structure": "a calculated one from the Alexandria database"}, "ground_state": {"method": "r²SCAN", "program": "our DFT code", "energy_above_hull_meV_per_atom": 78, "magnetic_order": "none"}, "run_times": {"this_property": ["Our DFT code, r²SCAN single point with Bader charges (5 atoms, 1,024 k-points): 9 s on 4 vCPUs (AMD EPYC)."]}}